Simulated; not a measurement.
{"material": "amorphous Si₆₉H₂₁C₁₀ at 2.066 g/cm³", "family": "covalent amorphous films", "design": {"base": "Si", "second": "H", "second_percent": 21, "third": "C", "third_percent": 10, "fourth": null, "fourth_percent": 0, "packing": 91}, "nominal_atomic_percent": {"C": 10.0, "H": 21.0, "Si": 69.0}, "method": "One cell of this glass, which learned potentials quenched from the melt and DFT then relaxed. One cell's values scatter about the glass's. Springs hindered gas molecules from forming while it was hot, and where there is Si they also hinder any O from bonding to C or H. The density is an input. So fast a quench leaves far more dangling bonds than a real film has, and the composition may really crystallise or unmix. VASP then calculated the cells in r²SCAN+rVV10 at one k-point, without spin. A cell counts as relaxed if no force is over 0.15 eV/Å. A learned potential proposes how the ions follow a strain or a field, and directions in which it slides are pinned. That can leave one cell's modulus a fifth too high. The moduli are Voigt's averages, an upper bound. Neighbours are counted within 0.4 Å of the sum of their covalent radii but not across four-membered rings, and their means are over the atoms other than hydrogen. The mean bond length averages each kind of bond's median, and leaves out bonds to hydrogen. The formation energy is from the elements' crystals and molecules, whose runs had their own cutoff and k-meshes, with no correction. The electrons' responses are plain r²SCAN's. The spectrum is of independent electrons on a finer mesh, with the empty bands raised by HSE06's shift. The index is at 633 nm, from ε∞ in a finite field, with that spectrum's dispersion. A defect's absorption can pull a cell's index below √ε∞.", "check_against_measurements": {"summary": "Against measurements on deposited films, at their measured densities, this method's mean error, and its root-mean-square error in a change, were: Young's modulus 15% high and 31% (9 cases, and 4 with no value); index 31% high and 76% (10 cases, and 7 with no value); dielectric constant κ 4% low and 23% (13 cases, and 1 with no value). Over amorphous materials of all sorts, they were 1% high and 2% for 50 bond lengths, and 1% high and 13% for 53 coordination numbers. The index did no better than predicting no change. No formation energy or thermal conductivity was compared.", "properties": {"Young's modulus": {"bar": "missed, with an error in a change of 31%, against a bar of 22% and 143% for predicting no change", "least_change_taken_as_resolved": "37%"}, "dielectric constant κ": {"bar": "missed, with an error in a change of 23%, against a bar of 15% and 40% for predicting no change", "least_change_taken_as_resolved": "27%"}, "mean bond length": {"bar": "missed, with an error in a change of 2.7% among films, against a bar of 2% and 22% for predicting no change", "least_change_taken_as_resolved": "4%"}, "mean coordination number": {"bar": "missed, with an error in a change of 13% (15% among films), against a bar of 10% and 69% for predicting no change", "least_change_taken_as_resolved": "17%"}}, "failed": {"refractive index": "an error in a change of 76%, against a bar of 3.5% and 18% for predicting no change"}}, "caution": "Some of these results are doubtful; see the notes after them.", "atoms_in_the_cell": {"C": 11, "H": 24, "Si": 78}, "density_g_per_cm3": 2.066, "youngs_modulus_gpa": 98.129, "mean_coordination": 3.955, "mean_bond_length_angstrom": 2.313, "formation_energy_ev_per_atom": 0.179, "pressure_gpa": -1.57, "bulk_modulus_gpa": 60.629, "shear_modulus_gpa": 39.882, "failures": [], "structure_from_the_learned_potential": {"cubic_cell_side_angstrom": 12.356, "positions_angstrom": {"C": [[8.356, 9.184, 11.761], [8.971, 10.713, 8.669], [8.503, 9.431, 3.856], [11.773, 8.862, 11.592], [8.107, 10.174, 4.891], [6.205, 11.396, 1.519], [8.714, 0.218, 11.79], [4.126, 7.526, 11.536], [11.559, 10.12, 10.737], [9.063, 1.441, 10.956], [4.918, 11.762, 0.788]], "H": [[11.078, 10.9, 11.336], [7.712, 9.934, 11.314], [6.155, 8.954, 10.574], [8.82, 10.92, 5.263], [10.12, 9.591, 1.666], [7.746, 12.159, 11.497], [9.444, 11.78, 11.621], [9.114, 11.525, 7.945], [9.922, 1.969, 11.383], [8.804, 11.714, 2.065], [0.185, 10.537, 10.484], [6.691, 12.266, 1.949], [10.867, 8.648, 12.164], [2.086, 4.261, 0.789], [8.792, 8.562, 10.98], [9.028, 6.741, 0.684], [6.919, 10.856, 0.897], [7.831, 8.678, 3.438], [9.389, 1.134, 9.96], [7.761, 8.552, 0.062], [6.009, 10.743, 2.381], [9.131, 9.669, 12.342], [6.822, 5.617, 0.958], [8.73, 11.235, 9.599]], "Si": [[1.592, 6.07, 9.981], [3.555, 3.525, 5.718], [4.905, 2.847, 1.788], [2.858, 1.552, 7.221], [12.156, 11.54, 7.837], [1.962, 0.579, 5.213], [10.754, 10.011, 8.961], [4.042, 10.109, 0.908], [6.545, 10.276, 5.903], [10.213, 9.619, 3.144], [5.703, 0.054, 5.475], [0.732, 2.261, 3.949], [3.805, 12.111, 4.031], [5.394, 3.428, 4.176], [1.63, 4.355, 4.662], [10.038, 4.65, 8.588], [2.083, 2.74, 10.573], [6.001, 6.642, 6.059], [6.872, 6.096, 9.581], [3.884, 0.657, 1.848], [5.362, 7.777, 10.139], [0.097, 4.667, 8.498], [6.688, 5.464, 4.123], [2.339, 6.082, 3.092], [10.858, 1.454, 4.072], [11.384, 1.371, 7.954], [0.96, 2.53, 8.514], [5.112, 8.078, 0.675], [5.204, 0.814, 7.713], [2.718, 6.726, 8.053], [4.211, 3.829, 10.512], [3.343, 10.208, 9.362], [4.83, 8.603, 5.833], [8.972, 4.701, 4.183], [11.599, 7.832, 3.787], [7.027, 1.756, 4.452], [0.433, 2.09, 1.564], [0.761, 7.408, 7.024], [0.909, 10.804, 2.053], [0.896, 3.758, 0.02], [6.93, 2.42, 8.403], [0.929, 8.798, 5.207], [1.729, 0.308, 0.877], [0.144, 5.323, 6.199], [0.495, 11.092, 5.617], [8.625, 4.831, 10.533], [10.493, 2.003, 1.86], [4.885, 0.205, 11.41], [5.595, 4.362, 8.687], [11.832, 5.665, 0.115], [7.283, 9.916, 8.152], [2.994, 8.182, 4.288], [7.496, 7.444, 7.761], [3.872, 5.133, 1.516], [9.09, 2.555, 5.264], [5.616, 2.457, 11.805], [8.799, 0.598, 1.252], [4.173, 8.47, 8.145], [2.986, 10.121, 2.996], [12.037, 7.228, 10.656], [5.903, 6.254, 1.956], [5.444, 11.353, 9.303], [10.548, 6.156, 5.163], [7.653, 2.675, 10.655], [0.833, 8.947, 0.49], [9.325, 2.605, 7.586], [2.507, 0.484, 10.999], [11.271, 7.79, 8.473], [11.517, 11.484, 3.748], [9.521, 5.393, 0.291], [0.469, 6.999, 1.885], [2.909, 9.058, 11.521], [9.094, 3.87, 2.005], [4.302, 5.283, 7.015], [1.942, 11.99, 8.824], [9.632, 6.624, 7.305], [7.329, 2.242, 2.112], [3.407, 5.789, 11.598]]}}, "structure_relaxed_by_dft": {"cubic_cell_side_angstrom": 12.356, "positions_angstrom": {"C": [[8.378, 9.183, 11.706], [8.97, 10.711, 8.665], [8.5, 9.373, 3.9], [11.771, 8.865, 11.622], [8.098, 10.164, 4.908], [6.217, 11.376, 1.568], [8.698, 0.207, 11.765], [4.135, 7.534, 11.522], [11.569, 10.144, 10.786], [9.068, 1.445, 10.954], [4.935, 11.757, 0.814]], "H": [[11.118, 10.932, 11.404], [7.736, 9.943, 11.266], [6.15, 8.983, 10.525], [8.804, 10.948, 5.227], [10.096, 9.583, 1.667], [7.714, 12.171, 11.476], [9.415, 11.756, 11.586], [9.136, 11.474, 7.886], [9.921, 1.971, 11.409], [8.805, 11.721, 2.066], [0.205, 10.541, 10.526], [6.711, 12.248, 1.991], [10.864, 8.629, 12.195], [2.095, 4.237, 0.85], [8.81, 8.565, 10.914], [9.085, 6.771, 0.686], [6.922, 10.817, 0.946], [7.836, 8.583, 3.531], [9.421, 1.157, 9.954], [7.784, 8.546, 0.009], [6.001, 10.736, 2.44], [9.163, 9.66, 12.287], [6.875, 5.577, 0.893], [8.726, 11.296, 9.562]], "Si": [[1.597, 6.082, 9.991], [3.528, 3.488, 5.71], [4.892, 2.843, 1.766], [2.808, 1.481, 7.269], [12.148, 11.561, 7.845], [1.934, 0.587, 5.224], [10.765, 10.048, 9.007], [4.03, 10.111, 0.938], [6.537, 10.295, 5.91], [10.187, 9.59, 3.151], [5.699, 0.074, 5.458], [0.711, 2.26, 3.965], [3.787, 12.141, 4.041], [5.376, 3.43, 4.172], [1.625, 4.365, 4.653], [10.036, 4.69, 8.567], [2.101, 2.734, 10.577], [5.995, 6.66, 6.03], [6.871, 6.101, 9.563], [3.882, 0.67, 1.855], [5.373, 7.778, 10.129], [0.084, 4.677, 8.5], [6.679, 5.481, 4.088], [2.376, 6.081, 3.093], [10.834, 1.444, 4.07], [11.379, 1.404, 7.939], [0.949, 2.553, 8.534], [5.107, 8.057, 0.718], [5.189, 0.833, 7.714], [2.72, 6.711, 8.05], [4.229, 3.844, 10.499], [3.332, 10.202, 9.382], [4.819, 8.627, 5.838], [8.968, 4.713, 4.167], [11.608, 7.817, 3.772], [7.02, 1.77, 4.459], [0.41, 2.078, 1.566], [0.752, 7.391, 7.017], [0.908, 10.806, 2.09], [0.921, 3.748, 0.042], [6.947, 2.418, 8.385], [0.923, 8.795, 5.211], [1.732, 0.303, 0.889], [0.125, 5.306, 6.196], [0.486, 11.082, 5.628], [8.622, 4.849, 10.526], [10.473, 1.993, 1.845], [4.9, 0.183, 11.417], [5.596, 4.36, 8.645], [11.85, 5.652, 0.115], [7.263, 9.928, 8.16], [2.995, 8.179, 4.296], [7.483, 7.458, 7.741], [3.887, 5.144, 1.492], [9.078, 2.566, 5.251], [5.609, 2.45, 11.778], [8.771, 0.595, 1.233], [4.174, 8.457, 8.152], [2.989, 10.135, 3.027], [12.051, 7.237, 10.663], [5.955, 6.211, 1.901], [5.431, 11.365, 9.305], [10.543, 6.163, 5.161], [7.661, 2.681, 10.643], [0.839, 8.944, 0.521], [9.339, 2.637, 7.567], [2.513, 0.474, 11.005], [11.285, 7.83, 8.477], [11.479, 11.457, 3.767], [9.528, 5.402, 0.286], [0.494, 6.987, 1.88], [2.901, 9.074, 11.543], [9.094, 3.877, 1.992], [4.292, 5.284, 6.974], [1.929, 11.963, 8.836], [9.637, 6.676, 7.301], [7.321, 2.252, 2.128], [3.418, 5.79, 11.576]]}}, "notes_on_the_results": {"known_limit": "A later test found that the cells of amorphous Si₆₉H₂₁C₁₀ at 2.066 g/cm³ (a packing of 91) have partly unmixed. On average, Si is 94% of the atoms in a cell's richer half and 49% in the other, where a random mix would give about 76% and 62%. The means over the cells may therefore depend on their size, and needn't be a uniform film's. "}, "run_times": ["melt and quenches on learned NEPs in LAMMPS, and an anneal on PET-MAD-S 1.6, 6 runs (113 to 116 atoms): 3,147 to 6,275 s each on 4 vCPUs (AMD EPYC, Intel Xeon).", "r²SCAN+rVV10 relaxation in VASP, 6 runs (113 to 116 atoms): 353 to 1,254 s each on 16 vCPUs (AMD EPYC, Intel Xeon).", "r²SCAN response to a field in VASP, 4 runs (114 to 116 atoms): 716 to 1,497 s each on 16 vCPUs (AMD EPYC, Intel Xeon).", "r²SCAN+rVV10 force constants in VASP, 4 runs (114 to 116 atoms): 520 to 851 s each on 16 vCPUs (AMD EPYC, Intel Xeon).", "r²SCAN+rVV10 elastic constants in VASP, 6 runs (113 to 116 atoms): 705 to 1,360 s each on 16 vCPUs (AMD EPYC, Intel Xeon).", "HSE06 levels in VASP, 4 runs (114 to 116 atoms): 106 to 129 s each on 16 vCPUs (AMD EPYC, Intel Xeon).", "r²SCAN optical spectrum in VASP, 4 runs (114 to 116 atoms): 469 to 653 s each on 16 vCPUs (AMD EPYC, Intel Xeon)."]}